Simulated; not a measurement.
{"formula": "MnRuRh6", "space_group": "P4/mmm", "property": "Bader charges", "method": {"name": "r²SCAN, with Bader's analysis of the density", "program": "our DFT code", "known_error": "In our tests on over 100 crystals, our DFT code's and VASP's mean charges of an element differed by 0.01 e in the median, and by about 0.3 e at most, in perchlorates, where our DFT code's match a calculation with all the electrons."}, "notes": ["A Bader charge is not an oxidation state: in a salt it's usually smaller, and in an alloy it also counts how the atoms share the space.", "Our own script averages the atoms' charges, and gives any maximum of the density on a bond between two like atoms of a non-metal or metalloid to those atoms.", "Electrons between the atoms, as in an electride, count as an atom's unless the density has a maximum there.", "The remaining notes are on the crystal's structure and ground state.", "r²SCAN can give a metal moments that are too large, or that the real one lacks, and can choose the wrong order."], "values": {"mean_charges_e": {"Mn": 0.9, "Ru": 0.25, "Rh": -0.19}, "mean_basin_volumes_Å3": {"Mn": 9.9, "Ru": 13.4, "Rh": 14.4}}, "structure": {"cell": {"a": 5.374, "c": 3.797}, "sites": [["Mn", "1a", 0, 0, 0], ["Ru", "1c", 0.5, 0.5, 0], ["Rh", "2f", 0, 0.5, 0], ["Rh", "4k", 0.2532, 0.2532, 0.5]], "relaxed_in": "r²SCAN", "starting_structure": "a calculated one from the Alexandria database"}, "ground_state": {"method": "r²SCAN", "program": "our DFT code", "energy_above_hull_meV_per_atom": 13, "magnetic_order": "antiferromagnetic"}, "run_times": {"this_property": ["Our DFT code, r²SCAN single point with Bader charges (16 atoms, 420 k-points, spin-polarised): 41 s on 16 vCPUs (AMD EPYC)."]}}